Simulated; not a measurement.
{"formula": "TaV2O6", "space_group": "Amm2", "property": "magnetic ordering temperature, exchange couplings and magnons", "method": {"name": "r²SCAN+U (U = 1 eV on V) fit to collinear orders' energies, with a classical Monte Carlo", "program": "The DFT code and UppASD 6.0.2", "known_error": "On oxides and fluorides with a U it was mostly too low, and came within a quarter of the measured ordering temperature for 7 of 9 in our first test but only 1 of 11 in a second, where it gave 0.1 to 2 times the measured one, and it was far too high for a ferromagnetic iodide."}, "notes": ["The Curie–Weiss temperature is much rougher than an ordering temperature, and can have the wrong sign where couplings compete.", "A coupling's neighbours are the number of such pairs that an atom of its first site has, on average.", "With a U the couplings and magnons may still be too strong. Classical spins order too low, which can hide that in the temperature.", "An element's sites are numbered as they come in the structure.", "The values leave out spin–orbit coupling.", "The remaining notes are on the crystal's structure and ground state.", "In our tests on oxides, the gap in r²SCAN with a U missed measured ones by 0.5 eV on average, and was about as often too wide as too narrow.", "r²SCAN+U can choose the wrong magnetic order, or give one to a crystal that really has none.", "With a U, an order of the d orbitals can distort a crystal far more than it really does."], "values": {"curie_temperature_K": 151, "mean_field_temperature_K": 246, "curie_weiss_temperature_K": 221, "model_keeps_the_order": true, "magnon_bandwidth_meV": 175, "spin_wave_stiffness_meV_Å2": 152, "exchange_stiffness_pJ_per_m": 1.9, "mean_spins_with_what_they_induce_μB": {"V1": 2.0, "V2": 1.0}, "chief_couplings": [{"pair": "V1–V1", "distance_Å": 3.0, "neighbours": 1, "J_meV": 4.4}, {"pair": "V1–V1", "distance_Å": 4.61, "neighbours": 4, "J_meV": 1.9}, {"pair": "V1–V1", "distance_Å": 5.5, "neighbours": 4, "J_meV": 1.4}, {"pair": "V2–V2", "distance_Å": 3.03, "neighbours": 1, "J_meV": 4.7}, {"pair": "V2–V2", "distance_Å": 4.61, "neighbours": 4, "J_meV": -0.6}, {"pair": "V1–V2", "distance_Å": 3.45, "neighbours": 1, "J_meV": 29.0}, {"pair": "V1–V2", "distance_Å": 3.59, "neighbours": 2, "J_meV": 10.2}, {"pair": "V1–V2", "distance_Å": 3.74, "neighbours": 1, "J_meV": 2.2}, {"pair": "V1–V2", "distance_Å": 5.48, "neighbours": 1, "J_meV": -0.9}, {"pair": "V1–V2", "distance_Å": 5.5, "neighbours": 1, "J_meV": 1.6}, {"pair": "V1–V2", "distance_Å": 5.56, "neighbours": 2, "J_meV": -0.37}, {"pair": "V1–V2", "distance_Å": 5.58, "neighbours": 2, "J_meV": 0.45}, {"pair": "V1–V2", "distance_Å": 5.66, "neighbours": 1, "J_meV": 0.9}]}, "structure": {"cell": {"a": 9.049, "b": 6.5, "c": 6.526}, "sites": [["Ta", "2a", 0, 0, 0], ["Ta", "2b", 0.5, 0, 0.4671], ["V", "4c", 0.1658, 0, 0.4961], ["V", "4c", 0.3328, 0, 0.9718], ["O", "2a", 0, 0, 0.2915], ["O", "2a", 0, 0, 0.684], ["O", "4c", 0.3346, 0, 0.2878], ["O", "4c", 0.3391, 0, 0.697], ["O", "4e", 0.5, 0.195, 0.9948], ["O", "8f", 0.1686, 0.1967, 0.9867]], "relaxed_in": "r²SCAN+U (U = 1 eV on V)", "starting_structure": "a calculated one from the Alexandria database"}, "ground_state": {"method": "r²SCAN+U", "program": "dft", "energy_above_hull_meV_per_atom": 5, "magnetic_order": "ferromagnetic"}, "notes_on_the_results": {"notes": ["The couplings are from the energies of collinear orders, with the relaxed crystal held. 26 runs were made, in cells of up to 36 atoms, of which 2 are left out, for moments that changed their sizes or directions. The k-meshes have 50 to 100 points.", "They are fitted to E = −Σ J e·e over pairs of unit vectors, so a positive J favours parallel spins. There are 16 couplings, out to 6.0 Å, which take in those of longer bonds. Of the couplings, 3 are too small to tell from none, and taken as none. The fit misses the energies by 0.23 meV per spin, where those energies span 59 meV per spin.", "All of one atom's couplings add up to: V1 +70.8, V2 +55.5 meV.", "In the model this order is stable against every small turn, so no spiral, canting or other order lies lower.", "The magnons are from linear spin-wave theory without anisotropy. Their stiffness is the geometric mean of three principal values that run from 110 to 180 meV Å².", "With the same couplings, quantum spins that all had one S would have mean-field and Curie–Weiss temperatures (S + 1)/S times as large as these classical ones. But the model's moments differ in size, and if the real spins do too, no such factor holds.", "The remaining notes are on the crystal's structure and ground state.", "The crystal's relaxation began in space group P4_2/mnm with 18 atoms in the primitive cell, and didn't keep that symmetry."]}, "run_times": {"this_property": ["r²SCAN+U single point, 24 runs (spin-polarised): from 17 s (18 atoms, 100 k-points) to 59 s (36 atoms, 72 k-points) on 16 vCPUs, summing to 16 min.", "r²SCAN+U single point, 2 runs (18 atoms, 100 k-points, spin-polarised): 28 to 37 s each on 4 vCPUs (AMD EPYC).", "UppASD, classical Heisenberg Monte Carlo temperature scan with the model's ground state and spin waves (4 spins and 36 couplings per cell, supercells of some thousands of spins): 17 s on 16 vCPUs (Intel Xeon).", "Together these used 4.3 vCPU-hours."]}}